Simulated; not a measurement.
{"formula": "MoCoZn2", "space_group": "P4mm", "property": "optical response and colour of a metal", "method": {"name": "r²SCAN", "program": "dft", "known_error": "In our tests on 21 metals, its reflectance near 633 nm missed the measured one by 4 percentage points in the median, but by 19 to 28 in copper, TiN and AuAl₂, and in an earlier test by 38 in VN."}, "notes": ["The spectrum is that of independent particles, without local fields or spin–orbit coupling. The free electrons' damping isn't calculated, but taken as 0.1 eV. The transitions between bands are smeared by 0.1 eV, and their lifetimes, which would smooth peaks and dips, are left out.", "A reflectance is a flat surface's at normal incidence, and the colour is that of its mirror reflection in daylight. They and ε are means over polarisations. The film is free-standing and has that mean ε, and the sunlight is AM1.5G. The sphere is far smaller than the wavelength, and a value for a range is a mean over photon energy. The dip is the lowest clear local minimum from 390 to 750 nm, and its place is only rough.", "These are the figures of the magnetic order that is given, and can change much with that order. The plasma energy and colour can be far off if the moments are false.", "The lowest plasmon is taken as the first energy at which ε₁ rises through zero with an ε₂ under 2, or under 5 if that zero is sharp. The strongest peak of energy loss can lie far higher. Over 8 eV ε₁ often grazes zero, so the plasmon can be many eV wide, and another zero could have counted. Its energy hasn't been tested against measurement.", "The remaining notes are on the crystal's structure and ground state.", "r²SCAN puts the magnetic metals Cr, Fe and Co too low in energy beside many of their compounds, so one that has been made can seem unstable, most of all where that element is among its competing phases.", "r²SCAN can give a metal moments that are too large, or that the real one lacks, and can choose the wrong order."], "values": {"unscreened_plasma_energy_of_free_electrons_eV": 4.56, "least_unscreened_plasma_energy_over_polarisations_eV": 3.34, "polarisation_of_plasmon_and_onset": "across c", "lowest_plasmon_eV": 15.42, "interband_onset_eV": null, "reflectance_percent": {"450 nm": 57, "550 nm": 57, "633 nm": 58, "650 nm": 58}, "permittivity_at_633_nm": {"ε1": 7.5, "ε2": 32}, "dip_in_reflectance": {"wavelength_nm": 480, "reflectance_percent": 54}, "interband_ε2": {"0.5 eV": 28, "0.75 eV": 27, "1 eV": 33, "1.25 eV": 28, "1.5 eV": 29, "2 eV": 31, "3 eV": 30, "5 eV": 8.9}, "colour_CIELAB": {"L*": 80, "a*": 2, "b*": 0, "C*": 2}, "sunlight_absorbed_by_an_opaque_piece_percent": 42, "daylight_through_a_10_nm_film_percent": 15, "width_of_hyperbolic_range_eV": 0.0, "absorption_of_a_small_sphere_in_water_um2_per_um3": {"400 to 700 nm": 8.5, "700 to 1350 nm": 3.8}, "mean_interband_ε2_from_800_to_2500_nm": 29}, "structure": {"cell": {"a": 2.772, "c": 6.941}, "sites": [["Mo", "1a", 0, 0, 0], ["Co", "1b", 0.5, 0.5, 0.2371], ["Zn", "1a", 0, 0, 0.4634], ["Zn", "1b", 0.5, 0.5, 0.7196]], "relaxed_in": "r²SCAN", "starting_structure": "a calculated one from the Alexandria database"}, "ground_state": {"method": "r²SCAN", "program": "dft", "energy_above_hull_meV_per_atom": 67, "magnetic_order": "antiferromagnetic"}, "notes_on_the_results": {"notes": ["The free electrons' plasma energy is 4.56 eV (5.1 across c and 3.3 along c). The plasmon is given for light polarised across c, where the crystal conducts best. That polarisation's ε₁ first rises through zero at 0.84 eV, but with an ε₂ of 26 that is too damped to count as a plasmon. The lowest zero that is sharp, or has little loss, is the plasmon at 15.42 eV.", "Up to 8 eV, the mean ε₂ of the transitions between bands has local peaks of 33 at 1.0 eV, 32 at 1.9 eV and 29 at 3.0 eV. For light polarised across c, the ε₂ of the transitions between bands is already over 1 at 0.3 eV, the lowest energy that is looked at, so no onset is given. A clear window, in which it stays under 1 just above the plasmon, is looked for only where the plasmon lies under 5 eV.", "At 633 nm, depending on the polarisation, it reflects 57% across c and 60% along c, a contrast of 2 points by the unrounded values.", "The absorption of a small sphere of it in water has no strong, clear peak between 0.5 and 5 eV, but rises to 59 μm² per μm³ by 5 eV. The sphere's plasmon needs ε₁ near −3.5 and a small ε₂.", "From 0.39 eV to 0.83 eV, ε₁ is negative for one polarisation and positive for another, and that is the widest of several such stretches. But to count as hyperbolic it has to be larger in size than ε₂ in both, and no such range is 0.05 eV wide. Within that stretch it comes nearest at 0.48 eV, where ε is −69 + 40i across c and 26 + 53i along c."]}, "run_times": {"this_property": ["r²SCAN single point with independent-particle optics (8 atoms, 1,944 k-points, 110 bands, k·p interpolation between the k-points, spin-polarised): 2.0 min on 16 vCPUs (Intel Xeon)."]}}